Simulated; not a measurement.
{"formula": "Pd4Ag4Au", "space_group": "I4/mmm", "property": "Bader charges", "method": {"name": "r²SCAN, with Bader's analysis of the density", "program": "our DFT code", "known_error": "In our tests on over 100 crystals, our DFT code's and VASP's mean charges of an element differed by 0.01 e in the median, and by about 0.3 e at most, in perchlorates, where our DFT code's match a calculation with all the electrons."}, "notes": ["A Bader charge is not an oxidation state: in a salt it's usually smaller, and in an alloy it also counts how the atoms share the space.", "Our own script averages the atoms' charges, and gives any maximum of the density on a bond between two like atoms of a non-metal or metalloid to those atoms.", "Electrons between the atoms, as in an electride, count as an atom's unless the density has a maximum there.", "The values leave out spin–orbit coupling."], "values": {"mean_charges_e": {"Pd": -0.1, "Ag": 0.16, "Au": -0.25}, "mean_basin_volumes_Å3": {"Pd": 16.2, "Ag": 15.5, "Au": 18.6}}, "structure": {"cell": {"a": 8.462, "c": 4.063}, "sites": [["Pd", "8i", 0.3375, 0, 0], ["Ag", "8h", 0.3316, 0.3316, 0], ["Au", "2a", 0, 0, 0]], "relaxed_in": "r²SCAN", "starting_structure": "a calculated one from the Alexandria database"}, "ground_state": {"method": "r²SCAN", "program": "our DFT code", "energy_above_hull_meV_per_atom": 9, "magnetic_order": "none"}, "run_times": {"this_property": ["Our DFT code, r²SCAN single point with Bader charges (9 atoms, 648 k-points): 24 s on 4 vCPUs (AMD EPYC)."]}}